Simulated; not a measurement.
{"material": "amorphous Ti₅₆Ta₂₅Bi₁₉ oxide", "nominal_atomic_percent": {"Bi": 6.27, "O": 67.0, "Ta": 8.25, "Ti": 18.48}, "how_its_cells_were_made": "The learned potential PET-MAD-S 1.6 cooled 6 melts of about 97 atoms (starting temperature 3700 to 4500 K) at 81 to 99 K/ps, with its pressure corrected to DFT's, to 45% of their starting temperature, and then to 300 K in a few ps. VASP, in r²SCAN+rVV10 without spin, then relaxed each glass's atoms and volume at 0 K. Springs kept the hot anions from pairing. So fast a quench leaves more disorder than a real glass has, and the composition may really crystallise or unmix.", "cell": "Number 4 of 5. One cell's values scatter about the glass's.", "atoms_in_the_cell": {"Bi": 6, "O": 65, "Ta": 8, "Ti": 18}, "structure": {"method": "A learned potential's quench, last relaxed in r²SCAN+rVV10 by our DFT code.", "cubic_cell_side_angstrom": 10.652, "positions_angstrom": {"Bi": [[0.21, 8.13, 5.57], [7.23, 5.62, 8.33], [9.85, 7.1, 1.15], [0.6, 1.38, 6.62], [8.76, 0.54, 1.75], [5.31, 7.12, 0.23]], "O": [[2.28, 3.84, 7.27], [8.68, 9.18, 2.39], [0.03, 5.95, 2.91], [1.4, 7.06, 0.69], [6.0, 5.06, 10.53], [4.32, 3.55, 1.78], [10.05, 2.45, 3.15], [0.3, 10.4, 5.04], [0.72, 6.28, 8.5], [4.02, 2.88, 10.13], [6.24, 1.9, 9.87], [7.11, 1.92, 7.38], [6.03, 9.92, 2.85], [1.5, 2.63, 9.9], [8.15, 0.7, 3.98], [4.83, 1.32, 3.4], [5.91, 4.92, 3.61], [0.88, 3.81, 1.36], [2.92, 10.54, 3.71], [8.91, 4.42, 4.12], [2.7, 0.35, 9.28], [4.09, 5.51, 5.48], [1.68, 5.99, 5.99], [2.8, 0.21, 6.51], [2.85, 8.29, 9.28], [0.95, 8.57, 3.11], [8.28, 7.13, 4.08], [6.17, 7.44, 8.84], [7.06, 4.47, 6.22], [3.4, 8.99, 1.69], [3.88, 6.34, 1.95], [4.27, 3.1, 5.14], [8.46, 3.09, 9.7], [9.04, 7.76, 9.72], [7.63, 9.82, 8.05], [2.98, 7.33, 4.09], [9.42, 2.2, 5.97], [2.04, 8.38, 6.71], [6.74, 9.5, 5.45], [9.53, 5.9, 6.38], [4.99, 10.2, 8.36], [5.39, 4.39, 7.94], [5.26, 0.93, 5.87], [6.72, 2.52, 4.68], [3.42, 6.05, 8.1], [5.65, 7.58, 3.96], [4.78, 0.35, 0.5], [4.47, 8.37, 6.82], [10.45, 3.81, 8.29], [8.23, 10.6, 10.27], [2.02, 2.17, 4.99], [10.12, 8.96, 7.34], [9.64, 5.18, 0.18], [2.53, 1.47, 1.3], [9.67, 0.86, 8.29], [0.35, 9.88, 9.99], [0.36, 0.16, 1.79], [2.74, 4.91, 10.17], [6.97, 7.31, 1.49], [6.75, 2.87, 1.87], [7.2, 7.09, 6.59], [10.16, 1.76, 0.22], [0.53, 4.05, 5.31], [2.26, 4.38, 3.5], [4.34, 2.28, 7.82]], "Ta": [[9.41, 9.38, 8.99], [3.18, 9.55, 7.88], [0.29, 4.21, 3.33], [10.32, 3.59, 10.18], [5.77, 2.94, 6.53], [6.41, 8.7, 7.16], [1.2, 0.82, 0.04], [8.02, 1.41, 8.97]], "Ti": [[2.65, 3.36, 0.86], [4.57, 6.28, 3.73], [3.27, 6.84, 6.44], [2.47, 7.58, 2.33], [2.55, 4.14, 5.29], [3.57, 4.08, 8.54], [1.13, 10.31, 3.4], [7.22, 8.24, 3.02], [5.73, 3.34, 0.4], [8.68, 2.5, 4.45], [6.41, 0.37, 4.44], [4.55, 1.08, 9.38], [5.57, 3.22, 3.24], [8.1, 5.71, 5.19], [0.37, 5.05, 7.06], [2.06, 6.63, 9.59], [3.55, 1.15, 5.04], [4.36, 10.54, 2.14]]}}, "density": {"method": "The volume that VASP's r²SCAN+rVV10 gave after the learned potential's quench.", "known_error": "It was 4% from the measured density (root mean square) in 45 oxide glasses and dense films.", "g_per_cm3": 6.32}, "thermal_conductivity": {"method": "Calculated by the harmonic theory of Allen and Feldman, in r²SCAN+rVV10 without spin, by our plane-wave PAW DFT code. That relaxed the cell's atoms again at its volume, to 0.003 eV/Å, and found its force constants by perturbation theory, at 500 eV and Γ. They were interpolated to 4×4×4 wavevectors, with the long-ranged forces of the Born charges. A mode's diffusivity sums its couplings to the others by the heat flux, and we gave that sum's delta function a Gaussian's standard deviation of 1.2 meV, which is four spacings of the lower half of the modes. The modes have Bose–Einstein statistics, and the structure is frozen at every temperature. Anharmonicity, the long free paths of sound waves, any electrons' heat and a film's interfaces are left out.", "known_error": "It usually reads low, and it failed its check on films. For about 55 bulk oxide glasses at room temperature, it gave a median 0.8 of the measured value, and 0.65 to 1.1 for eight in ten. About a quarter of those were measured as diffusivities, which we multiplied by our own heat capacities. For 19 oxide and nitride films the median was 0.8 too, but that range was 0.5 to 1.6, and it predicted the changes between one laboratory's films no better than assuming none. In–Zn and In–Ga–Zn oxides read 0.45 to 0.75, and no oxide of Hf or Zr could be checked. Other temperatures are nearly unchecked, and the cold values can be much lower still, as Si₃N₄'s was at 100 K.", "at_300_k_w_per_m_k": 0.842, "along_x_y_and_z_at_300_k_w_per_m_k": [0.751, 0.893, 0.884], "by_temperature_w_per_m_k": {"100 K": 0.383, "150 K": 0.555, "200 K": 0.683, "250 K": 0.776, "300 K": 0.842, "400 K": 0.927, "500 K": 0.974, "600 K": 1.0}}, "dielectric_response": {"method": "Perturbation theory in r²SCAN+rVV10 by our DFT code, on a shifted 2×2×2 mesh, with the ions' part from the harmonic modes at Γ. One soft mode can dominate that part in a cell.", "known_error": "These weren't themselves checked against measurements. In 356 oxide cells both constants were a median 2% above those of a method in VASP, whose static constant erred by about 25% against measured oxides. That one was 1.6 to 1.8 times too high for five of nine films with much La or Zr, and only 0.4 to 0.6 of the four highest measured constants, those of Nb₂O₅, SrTa₂O₆, LaLuO₃ and a bismuth borate.", "electronic_dielectric_constant": 5.34, "static_dielectric_constant": 29.1, "mean_born_charges_e": {"Bi": 4.71, "O": -2.64, "Ta": 6.42, "Ti": 5.1}}, "notes_on_the_results": {"remarks": ["One melt gave no relaxation. The relaxation stalled."]}, "run_times": ["r²SCAN+rVV10 relaxation, perturbation theory with a field and Allen–Feldman sums in our DFT code (97 atoms): 542 s on 16 vCPUs (AMD EPYC)."]}